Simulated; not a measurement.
{"title": "InCH₃(g) → InCH₃*, on H-covered InN(0001)", "sort": "adsorption of a growth species", "process": "epitaxy on InN from the vapour, or its doping, pretreatment or contamination", "equation": "InCH₃(g) → InCH₃*", "surface": "H-covered InN(0001): the face that ends in In. Three top atoms in four bear H. In the equation, * marks a group on the surface.", "molecules": ["monomethylindium"], "series": [{"series": "adsorption of a growth species, as the crystal changes (reaction: InCH₃(g) → InCH₃*; face: (0001); cover: H; with one top atom in four uncovered)", "what_changes": "the crystal", "here": "InN"}, {"series": "adsorption of a growth species, as the reaction changes (crystal: InN; face: (0001); cover: H; with one top atom in four uncovered)", "what_changes": "the reaction", "here": "InCH₃(g) → InCH₃*"}, {"series": "adsorption of a growth species, as the face changes (reaction: InCH₃(g) → InCH₃*; crystal: InN; cover: H)", "what_changes": "the face", "here": "(0001), with one top atom in four uncovered"}], "method": {"slab": "The slab has 8 atomic layers, and was built at the bulk's r²SCAN+rVV10 lattice constants. Its lowest two layers are held, as is the underside's ending of H on three dangling bonds in four and BF₃ on the fourth. The top's reconstruction and cover were chosen, and weren't tested against others. For this record DFT relaxed all but the 45 held atoms of the slab's 126 (In₄₈B₃N₄₈H₁₈F₉), in a periodic cell of 12.25 by 12.25 Å at 120° (1.30 nm²) that is 30 Å high.", "dft": "Plane-wave PAW DFT in our DFT code, with a cutoff of 570 eV (around which the plane waves fade out), a 2×2 mesh of k-points shifted from Γ by 0.5 and 0.5 of a step, Gaussian smearing of 0.02 eV and a dipole correction. Each gas is one molecule in a box, at the same cutoff. Structures were converged on r²SCAN+rVV10's own forces, to 0.03 eV/Å unless a doubt says otherwise, by our optimiser, in which a learned potential only chooses the next point. Each energy is then a single point with a search for lower electronic states, magnetic ones included. The values in HSE06-D3(BJ), rev-vdW-DF2, RPBE and ωB97M-V are such single points on r²SCAN+rVV10's structures, and not those methods' own minima or saddles. RPBE has no dispersion term, so can put a state that dispersion binds, as it does a large adsorbed molecule, far too high.", "search": "Where a state's sites or forms were searched, that was done with the potential PET-MAD (PET-MAD-S 1.6, learned from r²SCAN without spin), with D3(BJ) added. DFT relaxed the lowest few, and its lowest is given, passing over any that were seen to have split or swapped atoms. A lower form may exist."}, "known_errors": ["This sort of step hasn't been checked against measurements. Where 17 of our saddles' energies from the gas were set against experiments, mostly for small molecules on silicon and metals, r²SCAN+rVV10 was off by 0.38 eV on average (70% of their mean size), and too low in 16. On the same structures the error was 0.30 eV (55%) in rev-vdW-DF2, 0.28 eV (51%) in RPBE.", "On our structures, mostly of non-metals, VASP's single points repeated 133 of r²SCAN+rVV10's barriers to 0.008 eV on average (1% of their mean size), and 159 reaction energies to 0.012 eV (1%). A finer k-mesh moved such values by under 0.01 eV on average (under 1%), and by 0.17 eV at most.", "Energies are electronic ones, extrapolated to no smearing, with no zero-point, thermal or entropy terms and no spin–orbit coupling. They hold for this slab and coverage, and the slab's size wasn't varied for this case."], "values": [{"quantity": "adsorption energy", "definition": "The energy with the molecule in the lowest place that was found, less that of the surface and the molecule apart, so it's negative where it binds. No path from the gas was calculated. Forms in which it takes a covering atom from the surface, which can lie lower, were passed over.", "eV": {"r²SCAN+rVV10": -2.39, "HSE06-D3(BJ)": -2.42, "rev-vdW-DF2": -1.98, "RPBE": -1.41}, "agreement": "The slab's 3 methods with dispersion agree on the sign, and span 0.44 eV, or 18% of r²SCAN+rVV10's value. RPBE, without dispersion, has the same sign as r²SCAN+rVV10."}], "states": {"about": "All of these are r²SCAN+rVV10's, unless a key names another method. An atom's number is its place in the cell, and a bonded neighbour is any atom within about 1.3 times the sum of the covalent radii, which at a saddle can be a mere contact. A slab's gap and edges are those of the whole thin slab at its k-points, surface states and underside included, so they aren't the material's own. Those points omit Γ, so they can overstate even the slab's gap, and serve only to compare states. Where a molecule has no bound empty level, its LUMO is a state of its box. The dipole is the whole cell's, and is positive where its positive end is on top.", "each": [{"state": "the surface", "formula": "In₄₈B₃N₄₈H₁₈F₉", "forms_relaxed_by_dft": 1, "gap_eV": {"r²SCAN+rVV10": 1.37, "HSE06-D3(BJ)": 1.99}, "band_edges_from_the_vacuum_eV": {"r²SCAN+rVV10": {"highest_filled": -6.63, "lowest_empty": -5.27}, "HSE06-D3(BJ)": {"highest_filled": -7.07, "lowest_empty": -5.08}}, "dipole_e_Å": 0.77}, {"state": "InCH₃ in the gas", "formula": "InCH₃", "bonded_neighbours_Å": {"In1": "C2 2.23", "C2": "H4 1.09, H5 1.09, H3 1.09, In1 2.23"}, "bader_charges_e": {"In1": 0.51, "C2": -0.44}, "homo_lumo_gap_eV": {"r²SCAN+rVV10": 2.76, "HSE06-D3(BJ)": 3.22}}, {"state": "InCH₃ on the surface", "formula": "In₄₉B₃CH₂₁N₄₈F₉", "forms_relaxed_by_dft": 3, "bonded_neighbours_Å": {"In127": "H120 2.09, H125 2.10, C128 2.15, In10 2.79", "C128": "H129 1.09, H130 1.09, H131 1.09, In127 2.15"}, "bader_charges_e": {"In127": 0.79, "C128": -0.36}, "gap_eV": {"r²SCAN+rVV10": 1.2, "HSE06-D3(BJ)": 1.68}, "band_edges_from_the_vacuum_eV": {"r²SCAN+rVV10": {"highest_filled": -5.91, "lowest_empty": -4.71}, "HSE06-D3(BJ)": {"highest_filled": -6.21, "lowest_empty": -4.53}}, "dipole_e_Å": 1.18, "positions_Å": "In10 4.08 7.06 17.35; H120 1.45 5.35 19.04; H125 3.91 3.93 19.04; In127 3.36 5.83 19.75; C128 3.12 5.43 21.85; H129 2.64 4.46 21.98; H130 4.10 5.42 22.32; H131 2.50 6.21 22.29"}]}, "run_times": ["relaxations with the learned potential PET-MAD and D3(BJ) (131 atoms): 193 s on 8 vCPUs (AMD EPYC).", "r²SCAN+rVV10 relaxation in our DFT code, with the learned potential PET-MAD choosing the steps, 4 runs (126 to 131 atoms): 177 to 254 s each on 16 vCPUs (AMD EPYC, Intel Xeon, Intel Xeon 6975P-C).", "r²SCAN+rVV10 single point in our DFT code, with a search for lower electronic states, 4 runs (126 to 131 atoms): 288 to 624 s each on 16 vCPUs (AMD EPYC, Intel Xeon, Intel Xeon 6975P-C).", "rev-vdW-DF2 single point in our DFT code, with a search for lower electronic states, 2 runs (126 to 131 atoms): 562 to 708 s each on 16 vCPUs (AMD EPYC 9755, Intel Xeon).", "RPBE single point in our DFT code, with a search for lower electronic states, 2 runs (126 to 131 atoms): 237 to 279 s each on 16 vCPUs (AMD EPYC 9755, Intel Xeon).", "HSE06-D3(BJ) single point in our DFT code, with a search for lower electronic states (126 atoms): 3,068 s on 16 vCPUs (Intel Xeon).", "a run of our DFT code that needed more memory (126 atoms): 2,193 s on 16 vCPUs (Intel Xeon).", "ωB97M-V single point in our DFT code, with a search for lower electronic states (126 atoms): 4,307 s on 32 vCPUs (AMD EPYC 9755).", "r²SCAN+rVV10 relaxation of a molecule in our DFT code, with the learned potential PET-MAD choosing the steps (5 atoms): 23 s on 8 vCPUs (AMD EPYC).", "r²SCAN+rVV10 single point of a molecule in our DFT code, with a search for lower electronic states (5 atoms): 34 s on 8 vCPUs (AMD EPYC).", "rev-vdW-DF2 single point of a molecule in our DFT code, with a search for lower electronic states (5 atoms): 37 s on 8 vCPUs (Intel Xeon).", "RPBE single point of a molecule in our DFT code, with a search for lower electronic states (5 atoms): 22 s on 8 vCPUs (Intel Xeon).", "HSE06-D3(BJ) single point of a molecule in our DFT code, with a search for lower electronic states (5 atoms): 44 s on 8 vCPUs (Intel Xeon).", "ωB97M-V single point of a molecule in our DFT code, with a search for lower electronic states (5 atoms): 108 s on 8 vCPUs (Intel Xeon).", "HSE06-D3(BJ) single point in our DFT code, with a search for lower electronic states (131 atoms): 32 s on one H100."]}